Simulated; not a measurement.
{"formula": "AlIrO4", "space_group": "Cmmm", "property": "orbital make-up of the electronic states", "method": {"name": "r²SCAN, with Löwdin's projections of the states", "program": "our DFT code", "known_error": "In our tests on 61 crystals, our DFT code and VASP agreed within 0.05 eV on a centre and 1 point on a share nine times in ten, but another choice of orbitals often changes a share by 10 to 60% of itself, and typically moves a centre by 0.1 eV, or by 0.3 for an early metal's d and 0.7 for a metal's p."}, "notes": ["Our DFT code projects the states on free atoms' orbitals, made orthogonal by Löwdin's method, and our own script averages over energy, so counts and shares are approximate.", "A shell's centre is the mean energy of the middle 80% of its filled states, over all its element's atoms, and its marks are the means around their 10% and 90% points. Its count includes its share of the bonds, so a formally empty shell has one too.", "What a shell has below the lowest energy that is counted, as in the 2s bands of N, O and F, is left out, so its count can be short.", "Energies are from the Fermi level, and states are counted down to −12 eV. A shell may have gaps between its marks, so its centre is a mean and needn't be a level. Weight in a distant band can pull a mark far out, and the centre too.", "Densities of states are of both spins, and are converged to about 5%, except beside narrow peaks and in dips. Those at the Fermi level are averaged over about 0.1 eV, so beside a steep edge they take in its tail.", "The rest of the states lies in shells that aren't named, such as most elements' outer s, or in no orbital, as between the atoms. Most metals' empty p shells aren't projected on, so their neighbours' counts and shares take in part of that weight.", "These states are calculated without spin–orbit coupling, which would split Ir 5d.", "The remaining notes are on the crystal's structure and ground state.", "The ground state's two gaps alone don't show whether spin–orbit coupling has inverted the bands.", "Without a U, r²SCAN can turn an insulating oxide or halide with moments into a metal.", "The magnetic orders were compared without spin–orbit coupling, which is strong on Ir, and can change which is lowest.", "r²SCAN can give a metal moments that are too large, or that the real one lacks, and can choose the wrong order."], "caution": "The crystal's structure or ground state is in some doubt; see the notes after the results.", "values": {"filled_shells": {"Al 3p": {"electrons_per_atom": 0.6, "centre_eV": -5.25, "lower_mark_eV": -7.8, "upper_mark_eV": -2.1}, "Ir 5d": {"electrons_per_atom": 6.4, "centre_eV": -4.14, "lower_mark_eV": -7.8, "upper_mark_eV": -0.6}, "O 2p": {"electrons_per_atom": 4.9, "centre_eV": -4.21, "lower_mark_eV": -7.5, "upper_mark_eV": -1.4}}, "states_at_the_fermi_level_per_eV_per_atom": 0.033, "mean_states_per_eV_per_atom_in_ranges_from_the_fermi_level": {"−1.5 to 0 eV": 0.46, "−0.3 to 0 eV": 0.2, "0 to 0.3 eV": 0.087, "0 to 1.5 eV": 0.22}, "shares_at_the_fermi_level_percent": {"Ir 5d": 51, "O 2p": 45, "Al 3p": 3, "the rest": 2}, "states_at_the_fermi_level_per_eV_per_atom_of_its_element": {"Al 3p": 0.005, "Ir 5d": 0.1, "O 2p": 0.022}}, "structure": {"cell": {"a": 6.226, "b": 6.291, "c": 3.018}, "sites": [["Al", "2a", 0, 0, 0], ["Ir", "2c", 0.5, 0, 0.5], ["O", "4h", 0.1907, 0, 0.5], ["O", "4i", 0, 0.3019, 0]], "relaxed_in": "r²SCAN", "starting_structure": "a calculated one, made by putting other elements into a structure from the Materials Project or the Crystallography Open Database and relaxing it with the learned potential PET-OMat"}, "ground_state": {"method": "r²SCAN", "program": "our DFT code", "energy_above_hull_meV_per_atom": 41, "magnetic_order": "antiferromagnetic"}, "notes_on_the_results": {"notes": ["Within 1.5 eV of the Fermi level the density of states, per eV and atom and averaged over about 0.1 eV, is highest (0.69) at −0.40 eV. It stays above half of that from −1.33 to −0.23 eV. Within 1.5 eV of the Fermi level it is lowest (0.008) at the upper end of that range.", "The remaining notes are on the crystal's structure and ground state.", "The crystal lies 41 meV per atom above another structure of this formula, one from Alexandria in space group I4_1md.", "By the formula's charges, its Ir has four 5d electrons, and in an octahedron spin–orbit coupling usually leaves such an ion with no moment (J = 0). So the real crystal may well have no moments on Ir, and no order of them. In our tests K₂OsBr₆ and Ba₂YIrO₆ kept their moments even with the coupling, though both are really non-magnetic (Warzanowski et al., doi:10.1103/PhysRevB.108.125120, 2023; and Hammerath et al., arXiv:1707.06027, 2017)."]}, "run_times": {"this_property": ["Our DFT code, r²SCAN single point with density of states (12 atoms, 384 k-points, 2,475-point k-mesh for the density of states, spin-polarised): 86 s on 16 vCPUs (Intel Xeon)."]}}